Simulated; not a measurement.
{"formula": "Sc2CoCu", "space_group": "Fm-3m", "property": "orbital make-up of the electronic states", "method": {"name": "r²SCAN, with Löwdin's projections of the states", "program": "our DFT code", "known_error": "In our tests on 61 crystals, our DFT code and VASP agreed within 0.05 eV on a centre and 1 point on a share nine times in ten, but another choice of orbitals often changes a share by 10 to 60% of itself, and typically moves a centre by 0.1 eV, or by 0.3 for an early metal's d and 0.7 for a metal's p."}, "notes": ["Our DFT code projects the states on free atoms' orbitals, made orthogonal by Löwdin's method, and our own script averages over energy, so counts and shares are approximate.", "A shell's centre is the mean energy of the middle 80% of its filled states, over all its element's atoms, and its marks are the means around their 10% and 90% points. Its count includes its share of the bonds, so a formally empty shell has one too.", "Energies are from the Fermi level, and states are counted down to −12 eV, or −17 for Sc 3d. A shell may have gaps between its marks, so its centre is a mean and needn't be a level. Weight in a distant band can pull a mark far out, and the centre too.", "Densities of states are of both spins, and are converged to about 5%, except beside narrow peaks and in dips. Those at the Fermi level are averaged over about 0.1 eV, so beside a steep edge they take in its tail.", "The rest of the states lies in shells that aren't named, such as most elements' outer s, or in no orbital, as between the atoms. Most metals' empty p shells aren't projected on, so their neighbours' counts and shares take in part of that weight.", "The d shell of Sc is wide enough to take in part of the neighbours' states, so its weight in the filled states and at the Fermi level can be too high.", "The remaining notes are on the crystal's structure and ground state.", "r²SCAN puts the magnetic metals Cr, Fe and Co too low in energy beside many of their compounds, so one that has been made can seem unstable, most of all where that element is among its competing phases.", "r²SCAN can give a metal moments that are too large, or that the real one lacks, and can choose the wrong order."], "caution": "The crystal's structure or ground state is in some doubt; see the notes after the results.", "structure": {"cell": {"a": 6.393}, "sites": [["Sc", "8c", 0.25, 0.25, 0.25], ["Co", "4a", 0, 0, 0], ["Cu", "4b", 0.5, 0.5, 0.5]], "relaxed_in": "r²SCAN", "starting_structure": "a calculated one from the Materials Project"}, "values": {"filled_shells": {"Sc 3d": {"electrons_per_atom": 2.0, "centre_eV": -1.86, "lower_mark_eV": -3.9, "upper_mark_eV": -0.3}, "Co 3d": {"electrons_per_atom": 7.9, "centre_eV": -1.94, "lower_mark_eV": -3.1, "upper_mark_eV": -1.1}, "Cu 3d": {"electrons_per_atom": 9.7, "centre_eV": -3.46, "lower_mark_eV": -3.8, "upper_mark_eV": -2.7}}, "states_at_the_fermi_level_per_eV_per_atom": 0.53, "mean_states_per_eV_per_atom_in_ranges_from_the_fermi_level": {"−1.5 to 0 eV": 0.96, "−0.3 to 0 eV": 0.58, "0 to 0.3 eV": 0.62, "0 to 1.5 eV": 0.73}, "shares_at_the_fermi_level_percent": {"Sc 3d": 50, "Co 3d": 14, "Cu 3d": 6, "the rest": 30}, "states_at_the_fermi_level_per_eV_per_atom_of_its_element": {"Sc 3d": 0.53, "Co 3d": 0.3, "Cu 3d": 0.12}}, "ground_state": {"method": "r²SCAN", "program": "our DFT code", "energy_above_hull_meV_per_atom": 40, "magnetic_order": "antiferromagnetic"}, "notes_on_the_results": {"notes": ["Within 1.5 eV of the Fermi level the density of states, per eV and atom and averaged over about 0.1 eV, is highest (2.62) at −1.45 eV. It stays above half of that from −1.63 to −1.27 eV, which reaches beyond those 1.5 eV. Within 1.5 eV of the Fermi level it is lowest (0.42) at +1.35 eV.", "The remaining notes are on the crystal's structure and ground state.", "The crystal lies 40 meV per atom above another structure of this formula, one from Alexandria in space group P4/mmm.", "In its magnetic order, a distortion strains the crystal by up to 1.9%, which is averaged out in the structure that is given."]}, "run_times": {"this_property": ["Our DFT code, r²SCAN single point with density of states (16 atoms, 6×6×6 k-mesh, 12×12×12 k-mesh for the density of states, spin-polarised): 89 s on 16 vCPUs (Intel Xeon)."]}}